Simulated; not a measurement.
{"step": "Ta(CH3O)5* + H* → Ta(CH3O)4* + CH3OH*", "face": "TaSi₂(10-12)", "about": "Part of a network of reactions for the thermal atomic layer deposition of TaSi2 on itself. The slab was cut from the crystal at rev-vdW-DF2's lattice (a = 4.800, c = 6.586 Å), and is 7.6 Å thick, with its lowest 52% of atoms held and Si outermost. In rev-vdW-DF2 it had the lowest surface energy of 24 endings of 6 low-index faces that aren't polar, each in its smallest cell, at chemical potentials midway between those of the film's equilibria with its two neighbouring solids. In rev-vdW-DF2's tests of this slab with Cl, CO and an adatom, a finer k-mesh than the energies' moved an energy of adsorption by up to 0.009 eV (0.6%), a wider cell (where the site was the same) by 0.01 eV (0.7%), and more held layers by 0.06 eV (3.8%), where the percentages are of those energies' mean size.", "method": "Plane-wave PAW DFT in our DFT code. rev-vdW-DF2 made the structures and vibrations, from starts that learned potentials proposed, and r²SCAN+rVV10, optB88-vdW and RPBE are single points on those structures. optB88-vdW is close kin to rev-vdW-DF2, so their agreement shows little, and RPBE has no dispersion, so it binds large fragments too weakly. A star marks what is adsorbed. Each fragment is alone in its cell on a clean face, where a film that grows is crowded and rough. Energies are electronic, with no zero-point energy unless they say so. The slab is Ta36Si80, with its lowest 60 atoms held, in a cell of 2.04 nm² by 27.5 Å, with a dipole correction. Its k-mesh is 2×2 shifted for structures and 2×2 shifted for energies, which are extrapolated from a Gaussian smearing of 0.2 eV. Each energy had a search for lower electronic states. rev-vdW-DF2's also tested for a magnet, and the other methods have spin only where it found one. Wavenumbers are with the slab held still, so by the reduced mass the stretch of a bond to one of its atoms is too low, by up to about half where that atom is much the lighter. Reactants and products are each at their lowest found, and apart, from runs that aren't among those timed here. For a metal complex that any cycle doses, a whole silane, H2, O2, O3 and N2O, that is only among the forms in which it lands from the gas. Atoms count as bonded within 1.22 times the sum of their covalent radii plus 0.1 Å, and hollows of different stacking aren't told apart.", "search": "The learned potential PET-MAD began 18 scans and 40 guesses with the bonds half made, and refined the lowest, which it also tried at 24 other places. Another learned potential climbed from 32 copies of the lowest tops. DFT tried 2 of the lowest paths, and a lower one may exist. Moves between sites and conformers are taken to be faster than the step. One calculator jumped between all these structures, which is the likely cause of any warning on its trajectory's energy.", "known_errors": ["Against 15 barriers of small molecules on Ru, Rh, Ir and NiAl, derived from measurements (three are those of functionals that match molecular beams, one of them RPBE), the mean absolute error was 0.41 eV (46% of the mean size) in rev-vdW-DF2, 0.50 (55%) in r²SCAN+rVV10, 0.35 (39%) in optB88-vdW and 0.16 (18%) in RPBE. On average rev-vdW-DF2 put the 7 from the gas 0.56 eV (77%) too low, the 5 splittings on the surface 0.29 eV (31%) too low and the 3 recombinations 0.28 eV (22%) too high. In rev-vdW-DF2, 29 differences between them of over 0.2 eV (0.87 on average) were 58% off, and 86% had the right sign. So rev-vdW-DF2 missed our pass mark (0.2 eV and 25%, with differences under 50% off and 85% right in sign). RPBE met it. Trends between faces are barely tested. No measured case had a halogen, a precursor or a large ligand, or was on Mo or a silicide.", "In all 26 whole reactions that were checked against tabulated enthalpies (of metal halides, carbonyls and RuO₄), all four methods put the way from the gaseous precursor to the film too far uphill, by a mean 1.6 to 1.9 eV a molecule (47% to 57% of the mean size). Their spread doesn't show this error, and how it's shared among the steps is unknown.", "A random 162 steps were searched again on PET-MAD alone, about three times as hard and from another seed. In rev-vdW-DF2 its top was over 0.1 eV lower (about 14% of a typical barrier) in 24, and that much higher in 11. Only 10 of the lower ones were converged saddles that lead to the products, and those were at most 0.5 eV lower.", "As a test of the program alone, VASP made r²SCAN+rVV10 single points on the same structures for 1099 steps of smaller fragments without spin. Its barriers differed from our DFT code's by a mean 0.004 eV (0.6% of their mean size), and by at most 0.03."], "outcome": "The top is a saddle that was converged on DFT's forces, with a negative curvature along its mode. DFT relaxations from its two sides gave the structures before and after it. Those could stop at 0.05 eV/Å, so either may be a shelf and no true minimum. It's the highest point of a path of several stages, not all of which DFT followed.", "top_above_the_reactants_eV": {"rev-vdW-DF2": 1.6, "r²SCAN+rVV10": 1.74, "optB88-vdW": 1.6, "RPBE": 1.43, "range": "0.31 eV, 19% of their mean size (0.14 eV without RPBE)"}, "reaction_energy_eV": {"rev-vdW-DF2": 0.37, "r²SCAN+rVV10": 0.5, "optB88-vdW": 0.35, "RPBE": -0.63, "range": "1.13 eV, 244% of their mean size (0.15 eV without RPBE)", "signs": "differ, but only by RPBE's"}, "rates": {"about": "By transition-state theory, at kT/h over the highest in free energy of the top and the two sides, with no tunnelling, diffusion or count of equivalent paths. Where two fragments meet, a constant is per site, and is to be multiplied by both coverages. The adsorbate's atoms vibrate harmonically on a rigid slab, with imaginary modes and those under 50 cm⁻¹ raised to that, which understates the entropy of what is loosely bound.", "°C": [200, 300, 400], "forward": {"rev-vdW-DF2_zero_point_change_to_the_top_eV": -0.05, "rev-vdW-DF2_prefactor_over_the_top_at_300_°C_per_s": "2.7e+12", "log10_rate_constant_per_s": {"rev-vdW-DF2": [-4.1, -1.2, 0.9], "r²SCAN+rVV10": [-5.6, -2.4, -0.2], "optB88-vdW": [-4.1, -1.2, 0.9], "RPBE": [-2.2, 0.4, 2.2], "range": [3.4, 2.8, 2.4], "range_without_RPBE": [1.5, 1.2, 1.1]}}, "backward": {"rev-vdW-DF2_zero_point_change_to_the_top_eV": -0.14, "rev-vdW-DF2_prefactor_over_the_top_at_300_°C_per_s": "5.8e+09", "log10_rate_constant_per_s": {"rev-vdW-DF2": [-1.8, 0.2, 1.5], "r²SCAN+rVV10": [-2.0, 0.0, 1.4], "optB88-vdW": [-2.1, -0.1, 1.4], "RPBE": [-10.6, -7.1, -4.6], "range": [8.8, 7.3, 6.1], "range_without_RPBE": [0.3, 0.3, 0.1]}}}, "in_rev-vdW-DF2": {"apart": {"Ta(CH3O)5*": "Ta to 3 Si and 2 Ta; O to 1 Si (×3); O to 1 Ta", "H*": "H to 1 Si and 1 Ta", "Ta(CH3O)4*": "Ta to 2 Si and 1 Ta; O to 1 Si", "CH3OH*": "O to 1 Ta"}, "along_the_path": {"before": {"eV_against_the_top_on_the_structures_mesh": -0.84, "parting_Ta1–O26_Å": 1.88, "forming_O26–H27_Å": 3.08, "bonded": "Ta to 3 Si and 2 Ta; O to 1 Si (×2); O to 1 Ta; H to 1 Si"}, "top": {"eV_against_the_top_on_the_structures_mesh": 0.0, "parting_Ta1–O26_Å": 2.08, "forming_O26–H27_Å": 1.36, "bonded": "Ta to 3 Si and 2 Ta; O to 1 Si (×2); O to 1 Ta; H to 1 Si"}, "after": {"eV_against_the_top_on_the_structures_mesh": -0.37, "parting_Ta1–O26_Å": 2.29, "forming_O26–H27_Å": 1.0, "bonded": "Ta to 3 Si and 2 Ta; O to 1 Si (×2); O to 1 Ta"}}, "at_the_top": {"bonds_to_the_slab_Å": {"Ta1–Si(s)": [2.63, 3.15, 3.23], "Ta1–Ta(s)": [3.06, 3.52], "O6–Si(s)": [1.76], "O16–Ta(s)": [2.35], "O21–Si(s)": [1.84], "H27–Si(s)": [1.69]}, "own_bonds_Å": {"Ta1–O6": 2.23, "C2–O6": 1.44, "Ta1–O11": 1.94, "C7–O11": 1.4, "Ta1–O16": 2.02, "C12–O16": 1.44, "Ta1–O21": 2.17, "C17–O21": 1.44, "Ta1–O26": 2.08, "C22–O26": 1.43}, "bader_charge_e": -0.97, "bader_charges_e": {"Ta1": 2.27, "C2": 0.46, "O6": -1.34, "C7": 0.54, "O11": -1.11, "C12": 0.44, "O16": -1.16, "C17": 0.44, "O21": -1.3, "C22": 0.47, "O26": -1.06}, "work_function_eV": {"clean": 4.95, "with_it": 3.9}, "d_band_centre_of_the_bonded_atoms_when_clean_eV": 0.58, "largest_move_of_a_slab_atom_Å": 0.47, "wavenumbers_cm-1": "1064i 55 61 67 77 83 97 105 109 113 117 144 147 156 162 169 189 201 208 216 226 242 264 268 291 309 337 343 366 427 449 470 474 499 743 949 969 991 1003 1085 1090 1111 1123 1125 1126 1127 1131 1135 1140 1154 1166 1389 1400 1406 1412 1417 1421 1424 1425 1427 1428 1432 1437 1439 1442 1454 2892 2900 2906 2925 2931 2953 2965 2971 2974 2995 2999 3008 3025 3034 3042", "structure_Å": "Ta1 0.00 0.00 1.36; C2 -2.54 1.67 2.77; H3 -3.33 2.37 2.47; H4 -1.97 2.08 3.61; H5 -2.99 0.70 3.05; O6 -1.65 1.47 1.66; C7 -0.25 0.02 4.58; H8 -1.30 -0.33 4.58; H9 -0.21 1.03 5.03; H10 0.34 -0.66 5.21; O11 0.27 0.04 3.28; C12 2.89 -0.53 2.29; H13 2.37 -0.48 3.25; H14 3.50 0.37 2.14; H15 3.54 -1.42 2.26; O16 1.92 -0.64 1.24; C17 1.23 2.79 2.34; H18 2.00 3.53 2.04; H19 1.63 2.16 3.14; H20 0.33 3.32 2.68; O21 0.92 1.96 1.20; C22 -1.71 -2.40 2.52; H23 -1.61 -3.19 1.76; H24 -2.66 -2.52 3.06; H25 -0.87 -2.50 3.23; O26 -1.67 -1.11 1.91; H27 -2.56 -1.04 0.88; Ta(s) -0.58 0.43 -1.61; Ta(s) 2.45 -0.75 -1.04; Si(s) 0.43 2.66 -0.43; Si(s) 0.00 -1.93 -0.43; Si(s) -2.06 1.96 0.02; Si(s) -2.98 -0.59 -0.70"}}, "notes": ["Whatever has over nine atoms other than H is in a wider cell than the rest. Each energy is taken against its own cell's clean slab."], "run_times": ["a search for a fragment's poses with the learned potential PET-MAD (142 atoms): 2,178 s on 16 vCPUs (AMD EPYC).", "a search for a step's saddles with the learned potential PET-MAD (143 atoms): 2,645 s on 16 vCPUs (AMD EPYC).", "rev-vdW-DF2 search for a saddle and its ends in our DFT code, with the learned potential PET-MAD choosing the steps (143 atoms): 3,274 s on 16 vCPUs (Intel Xeon).", "rev-vdW-DF2 relaxation of a slab in our DFT code (116 atoms): 125 s on 16 vCPUs (AMD EPYC).", "rev-vdW-DF2 single point on a slab in our DFT code, with a search for lower electronic states, 3 runs (116 to 143 atoms): 71 to 527 s each on 16 vCPUs (AMD EPYC).", "r²SCAN+rVV10 single point on a slab in our DFT code, with a search for lower electronic states, 2 runs (116 to 143 atoms): 215 to 283 s each on 16 vCPUs (AMD EPYC).", "optB88-vdW single point on a slab in our DFT code, with a search for lower electronic states, 2 runs (116 to 143 atoms): 76 to 164 s each on 16 vCPUs (Intel Xeon).", "RPBE single point on a slab in our DFT code, with a search for lower electronic states, 2 runs (116 to 143 atoms): 64 to 296 s each on 16 vCPUs (AMD EPYC, Intel Xeon).", "searches for saddles and their ends with a learned potential, and not DFT (143 atoms): 12 s on one shared H100.", "rev-vdW-DF2 force constants of an adsorbate by finite differences in our DFT code, 5 runs (143 atoms): 1,293 to 3,863 s each on 16 vCPUs (AMD EPYC, Intel Xeon)."]}